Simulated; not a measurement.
{"formula": "YNi4Sb2", "space_group": "P4_2/mnm", "property": "electric field gradients and quadrupole couplings", "method": {"name": "r²SCAN", "program": "our DFT code", "known_error": "In our tests on 74 crystals, 83 quadrupole couplings of various elements lay typically 10% from the measured ones, and within 25% four times in five, though small ones can be far off."}, "notes": ["The gradients are for atoms at rest. Vzz is the tensor's principal value of largest size. A coupling is the size of eQVzz/h, for the isotope's tabulated quadrupole moment Q (Stone, IAEA, INDC(NDS)-0833, 2021).", "Spin–orbit coupling is left out, which can move the gradients at and beside Sb. In our tests it moved some heavy elements' by next to nothing, and Bi's in Bi₂Se₃ by over half.", "The gradient at Ni is less sure than the known error says. In our repeats of gradients over 0.3 × 10²¹ V/m² that passed our other checks, our DFT code's and VASP's sizes differed by over a quarter at 17 of 48 sites of Ni and 12 of 44 of Ir, against 4% of all others."], "caution": "Some of these results are doubtful; see the notes after them.", "values": {"sites": {"Y": {"Vzz_1e21_V_per_m2": 2.65, "asymmetry": 0.29}, "Ni": {"Vzz_1e21_V_per_m2": -1.26, "asymmetry": 0.3, "isotope": "61Ni", "quadrupole_coupling_size_MHz": 4.93, "highest_NQR_line_MHz": 2.5}, "Sb": {"Vzz_1e21_V_per_m2": 12.7, "asymmetry": 0.69, "Vzz_axis": "at right angles to c", "isotope": "121Sb", "quadrupole_coupling_size_MHz": 167, "highest_NQR_line_MHz": 46.6}}}, "structure": {"cell": {"a": 7.494, "c": 4.01}, "sites": [["Y", "2a", 0, 0, 0], ["Ni", "8i", 0.1375, 0.592, 0], ["Sb", "4f", 0.2824, 0.2824, 0]], "relaxed_in": "r²SCAN", "starting_structure": "a calculated one from the Alexandria database"}, "ground_state": {"method": "r²SCAN", "program": "our DFT code", "energy_above_hull_meV_per_atom": 87, "magnetic_order": "none"}, "notes_on_the_results": {"notes": ["By Löwdin's projections, Sb's p orbital along the axis of Vzz holds 1.21 electrons, and the two across it 1.31 each on average. These counts move charge from anions to cations, so they compare only between sites with like neighbours, and to about 0.03 electron. In our tests an imbalance of under 0.2 electron followed the gradient poorly.", "At Y and Ni, a coarser mesh of k-points may change the gradient by up to a quarter, or by 0.04 × 10²¹ V/m² where it is small."]}, "run_times": {"this_property": ["Our DFT code, r²SCAN single point with electric field gradients (14 atoms, 792 k-points): 32 s on 16 vCPUs (Intel Xeon).", "Our DFT code, r²SCAN single point with electric field gradients (14 atoms, 384 k-points): 53 s on 4 vCPUs (Intel Xeon).", "Our DFT code, r²SCAN single point (14 atoms, 384 k-points): 83 s on 4 vCPUs (Intel Xeon).", "Together these used 18 vCPU-minutes."]}}